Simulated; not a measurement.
{"what": "Modifying a surface, as before an etch: added H, on bare Ir(111)", "coverage": "3 H atoms in the cell, which is 3.9 per nm², or 1/4 for each (1×1) cell of the unreconstructed face", "series": "The coverage changes, through 1, 3, 4, 6, 9, 12 and 18 in the cell.", "method": "Plane-wave PAW DFT in our DFT code, with a smooth cutoff centred on 570 eV, a shifted 4×4 mesh, a dipole correction, and Gaussian smearing of 0.2 eV, extrapolated to zero. Slabs and gases were relaxed in r²SCAN+rVV10. RPBE and rev-vdW-DF2 are single points on the r²SCAN+rVV10 structures and lattice, and of those only rev-vdW-DF2 has dispersion. The cell keeps the untreated lattice, so a modified layer can be strained. Energies have no zero-point, thermal or spin–orbit terms, and none is a barrier. Each slab's energy had a search for lower electronic states, spin-polarised ones included. Each gas is the lowest of a few shapes, in each functional's own lowest spin, which needn't be the measured ground state.", "starting_surface": "Ir₆₀, over 76.4 Å². The slab was cut from the bulk crystal, with 5 atomic layers. The lowest 2 are held at the bulk's places.", "search": "Basin hopping with short anneals, on the learned potentials PET-MAD-XS and PET-MAD-S (1.6), which have no spin, tried 7,698 structures, with the added atoms on the surface, in its bonds and beneath it. The lowest structures with other added elements were also tried here, first on a learned potential. The surface's own atoms could move, but none was added or lost. A structure didn't count if a molecule had come off (but for a hydride that hydrogen bonds hold), if two like added atoms had bonded, if one lay among the held atoms, or if it stood over 6 Å above the starting top. DFT calculated 16 of them and relaxed 4, with PET-MAD-S choosing the optimiser's steps. DFT ranked them without spin, apart from the few that had a search for lower states. The lowest in this cell needn't be the real surface's form, nor one that it can reach.", "known_errors": "This kind's check against measurements passed for structures, and missed for energies and levels. In r²SCAN+rVV10, 25 bond lengths of adatoms on metals, Si and Ge were off by a mean 1.3% (0.03 Å), and the commonest site was right in all 30 layers, though for I on Ni(100) the lowest structure was a rebuilt one, and not the measured overlayer. It overbound H, O, Cl and I on metals by a mean 12% of the bond to the free atom (0.41 eV in 14 cases, against a mark of 8%), and by 28% in the four with a halogen. On those 14, rev-vdW-DF2 erred by 12% and RPBE by 5%. They take the lowest calculated coverage, which can be below the measured one. In r²SCAN+rVV10, eight changes of a work function, ionisation energy or electron affinity were off by a mean 38% (0.51 eV, against a mark of 25%), and 11 of 12 measured signs were right. The largest error was 87% (2.6 eV), for O on diamond, where the search found a rebuilt layer that the real surface needn't have. Against nine measured enthalpies of reactions among main-group gases, the bare electronic energies were off by a mean 2% (0.16 eV) in r²SCAN+rVV10, 8% in RPBE, 5% in rev-vdW-DF2 and 2% in HSE06. Against four of tungsten's fluorides, which also lack spin–orbit coupling, r²SCAN+rVV10 overbound by a mean 7% (0.9 eV). Removal energies haven't been checked against measurements, and aren't etch rates. They can jump by several eV between coverages, with how well the hole heals. Of about 1,600 whose remaining atoms another calculation also reached, a fifth were over 10% lower with the rest in its lowest known form. RPBE's removal energies can be far below the others'. In one test each on Si, TiN and HfO₂, relaxing the slabs in RPBE at its own volume raised them by 1, 5 and 19% (up to 0.65 eV), which closed under a fifth of that difference. A second search, twice as hard and from another seed, ended over 0.05 eV a cell above or below the first in 3 of 78 plain overlayers, and in 33 of 76 rebuilt layers. Those 33 differed by a median 3% of the mean reaction energy (0.04 eV), and four by over 10%. On the same structures and one k-point, VASP differed from our DFT code by a mean 0.7% in both 173 reaction energies (0.01 eV) and 100 removal energies (0.03 eV).", "lowest_structure_in_r²SCAN+rVV10": "The added atoms lie on the surface, and break none of its back bonds.", "reaction_energies_eV (negative is downhill)": [{"reaction": "1/2 H₂(g) → H(surface)", "mean_from_the_starting_surface": {"r²SCAN+rVV10": -0.62, "RPBE": -0.39, "rev-vdW-DF2": -0.51}, "methods_on_its_sign": "they agree", "mean_from_1_to_3_in_the_cell": {"r²SCAN+rVV10": -0.62, "RPBE": -0.41, "rev-vdW-DF2": -0.52}}, {"reaction": "H(g) → H(surface)", "mean_from_the_starting_surface": {"r²SCAN+rVV10": -2.96, "RPBE": -2.68, "rev-vdW-DF2": -2.94}, "methods_on_its_sign": "they agree"}], "taking_off_an_atom": {"about": "The energy to take one atom of the surface into the gas, alone or with ligands from within 5 Å. PET-MAD-S ranked up to 12 unlike atoms that have enough within that reach, mostly with only their own and the nearest others, and DFT relaxed what the easiest of those left behind. That had no further search, so each value is an upper bound on its reaction's energy in this cell. A lone atom was taken from a modified site. Bonds and moves are net changes, since a like atom can drop into the hole. Only these products were tried.", "from_this_surface": [{"leaves_as": "IrH(g)", "its_unpaired_electrons_in_r²SCAN+rVV10": 2, "energy_eV": {"r²SCAN+rVV10": 8.86, "RPBE": 7.31, "rev-vdW-DF2": 8.64}, "methods_on_the_sign": "they agree", "bonds_cut": {"Ir–Ir": 9, "Ir–H": 1}, "its_ligands": "It had none of its 1 ligand, and took 1 from other atoms.", "atoms_tried": 2, "largest_move_of_the_rest_Å": 0.44}], "from_the_starting_surface": [{"leaves_as": "Ir(g)", "its_unpaired_electrons_in_r²SCAN+rVV10": 3, "energy_eV": {"r²SCAN+rVV10": 9.39, "RPBE": 8.04, "rev-vdW-DF2": 9.35}, "methods_on_the_sign": "they agree", "bonds_cut": {"Ir–Ir": 9}, "atoms_tried": 1, "largest_move_of_the_rest_Å": 0.05}]}, "the_modified_layer": {"about": "All in r²SCAN+rVV10, as means over each group. For the surface's own atoms, two numbers are the values before and after the modification. Bonds are judged by distance. A back bond joins two of the starting surface's atoms, other than H and terminal groups, and counts as broken once it's 25% longer or another atom has gone into it. ICOHP (more negative for a stronger covalent bond, and not a bond energy) and the bond order ICOBI come from our DFT code's own, still provisional projection, and compare only between bonds of the same elements. Bader's charges are left out where their basins are in doubt. Löwdin's depend on the projection, and show only trends.", "added_atoms": [{"atoms": "3 H, bonded to 1 Ir", "height_over_those_Å": 1.58, "Bader_charge_e": -0.06, "Löwdin_charge_e": -0.09, "H–Ir": {"length_Å": 1.585, "ICOHP_eV": -3.76, "ICOBI": 0.63}}], "lowest_and_highest_added_atom_over_the_starting_top_Å": [1.68, 1.68], "mean_distance_to_the_nearest_like_added_atom_Å": {"H": 5.39}, "the_surface's_atoms": [{"atoms": "3 Ir, bonded to 1 H of the added atoms", "rise_Å": 0.09, "Bader_charge_e": [-0.07, 0.0], "change_of_Löwdin_charge_e": 0.05, "back_bonds_an_atom": {"before": 9.0, "kept": 9.0}, "kept_back_bonds": {"to": "Ir", "length_Å": [2.699, 2.725], "ICOHP_eV": [-1.53, -1.41], "ICOBI": [0.277, 0.243]}}], "broken_back_bonds_in_the_cell": 0}, "levels_eV": {"work_function_before_and_after": {"r²SCAN+rVV10": [5.65, 5.56], "RPBE": [5.36, 5.29], "rev-vdW-DF2": [5.77, 5.66]}, "its_change": {"r²SCAN+rVV10": -0.09, "RPBE": -0.06, "rev-vdW-DF2": -0.11}}, "other_structures": {"others_that_r²SCAN+rVV10_relaxed_to_within_0.01_to_0.2_eV_a_cell": 2, "some_with_other_sites_or_bonds (which needn't be the next lowest)": [{"r²SCAN+rVV10_energy_above_this_one_eV_a_cell": 0.84, "added_atoms": "2 H bonded to 1 Ir; 1 H bonded to 3 Ir. Broken bonds of the surface's own: 40. New ones: 40."}]}, "structure": {"about": "Relaxed in r²SCAN+rVV10, in Cartesian Å, and without its 36 deepest atoms.", "cell": [[9.391, 0.0, 0.0], [-4.695, 8.133, 0.0], [0.0, 0.0, 28.0]], "added": ["H 3.93 6.77 12.48", "H 3.90 1.34 12.48", "H -0.78 4.09 12.48"], "others": ["Ir 3.91 6.78 10.89", "Ir -0.78 4.07 10.89", "Ir 3.91 1.36 10.89", "Ir 1.56 8.13 10.79", "Ir 1.56 2.71 10.79", "Ir 6.26 5.42 10.79", "Ir -0.78 1.36 10.79", "Ir 6.26 2.71 10.79", "Ir 3.92 4.07 10.79", "Ir 1.56 5.42 10.79", "Ir 1.56 0.00 10.79", "Ir -0.78 6.78 10.79", "Ir -3.91 6.78 8.63", "Ir -1.57 5.42 8.63", "Ir -1.57 8.13 8.63", "Ir 0.79 4.07 8.63", "Ir 3.13 2.71 8.63", "Ir 7.82 0.00 8.63", "Ir 5.48 1.36 8.63", "Ir 7.82 2.71 8.63", "Ir 3.13 5.42 8.63", "Ir 0.78 1.36 8.62", "Ir 5.48 4.07 8.62", "Ir 0.78 6.78 8.62"]}, "run_times": ["r²SCAN+rVV10 relaxation of the starting surface in our DFT code, with other functionals' single points (60 atoms): 1,848 s on 16 vCPUs (AMD EPYC).", "r²SCAN+rVV10 relaxations of a gas in our DFT code, with other functionals' single points, 4 runs (1 to 2 atoms): 29 to 1,211 s each on 8 vCPUs (AMD EPYC).", "relaxations with the treatment undone, on the learned potential PET-MAD-S (1.6): 17 s on 32 vCPUs (AMD EPYC 9755).", "r²SCAN+rVV10 relaxations of the surfaces that products leave behind, in our DFT code, with other functionals' single points, 3 runs (59 to 61 atoms): 1,747 to 2,267 s each on 32 vCPUs (AMD EPYC 9755, Intel Xeon).", "basin hopping on the learned potentials PET-MAD-XS and PET-MAD-S (1.6), 2 runs (63 atoms): 444 to 556 s each on 16 vCPUs (AMD EPYC, Intel Xeon).", "r²SCAN+rVV10 relaxations of a coverage's candidates in our DFT code, with other functionals' single points (63 atoms): 4,382 s on 32 vCPUs (AMD EPYC).", "relaxations with a learned potential, and not DFT (63 atoms): 1 s on one shared H100."]}